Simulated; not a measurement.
{"title": "Al dissolved in ε-TaN", "series": ["Al in conducting nitrides, between the sites", "Al in conducting nitrides, on a metal's site", "Al in conducting nitrides, on a non-metal's site", "Guests in ε-TaN, between the sites", "Guests in ε-TaN, on the N site", "Guests in ε-TaN, on the Ta site"], "method": "Plane-wave PAW DFT in our DFT code, in a neutral periodic cell of the ideal crystal, of fixed size, at 0 K, with no zero-point energy or spin–orbit coupling. The learned potential PET-OMat-S 1.0 proposed starting structures, and gives none of the values. r²SCAN relaxed them with quicker settings: a 2×2×2 k-mesh, a smearing of 0.2 eV, coarser grids, larger cores for a host's late metals, and plane waves that fade out around 390 eV. r²SCAN's energies are single points at those structures, on a 5×4×4 mesh (interpolated from a coarser one) with that cutoff at 510 eV and a search for lower electronic and magnetic states, and are extrapolated from a smearing of 0.1 eV to none. PBEsol, RPBE and optB86b-vdW gave single points on the coarse mesh, with spin only where r²SCAN has moments and with those structures stretched to each one's own lattice, and take r²SCAN's correction for the mesh. Tantalum has 13 valence electrons.", "definitions": "A solution energy is that of putting one guest atom in the crystal, and is positive where that costs energy. The guest comes from face-centred cubic Al. A removed host atom goes to a reservoir at either of two limits. Each is where the host meets that pure element (body-centred cubic Ta; N₂ gas) or, if that comes first, where the other element's vacancies cost nothing. Each method has its own limits, which are named as in r²SCAN. These are outer bounds, which ignore antisites, the host's other compounds and any that the guest would form. A relaxation volume is by how much the defect would swell the crystal at a fixed shape (which the bulk modulus also assumes), from the cell's pressure. The strain energy is roughly what that swelling would take off the solution energy, and hasn't been taken off. A route's highest saddle includes the making of any vacancy, and so is its activation energy in equilibrium, along its easiest direction. Routes and sites that aren't listed aren't compared, and may be lower.", "known_errors": "These solution energies haven't been checked against measurements. Interstitials' barriers in compounds haven't been checked against measurements. In compounds, activation energies were on average 51% off the measured ones, and 9 of 10 were too high. That misses our mark for the values. In tests, a final mesh 1.6 times as dense moved 9 solution energies by 0.03 eV on average (0.9% of their size, and 0.06 eV at most). Cells of twice the size moved 15 solution energies by 0.05 eV on average (1.4% of their size, and 0.19 eV at most). VASP in our DFT code's place moved 9 solution energies by 0.01 eV on average (0.3% of their size, and 0.03 eV at most).", "doubts": ["Some of these results are doubtful; see the notes after them."], "host": {"name": "ε-TaN", "structure": "the hexagonal ε phase", "space_group": "P-62m (189)", "r²SCAN lattice constants, Å": [5.201, 5.201, 2.909], "r²SCAN bulk modulus, GPa": 324, "supercell": "270 sites, at least 14.55 Å from their images", "formation energy, eV per atom": {"r²SCAN": -1.35, "PBEsol": -1.34, "RPBE": -0.98, "optB86b-vdW": -1.34}, "r²SCAN mean Bader charges, e": {"Ta": 1.72, "N": -1.72}, "r²SCAN chemical potentials, in eV from the pure elements'": {"Ta-rich": {"Ta": 0.0, "N": -2.7}, "N-rich": {"Ta": -2.7, "N": 0.0}}}, "sites": {"on the Ta site": {"solution energy, eV": {"against pure Ta": {"r²SCAN": 1.43, "PBEsol": 1.36, "RPBE": 1.3, "optB86b-vdW": 1.31}, "Ta-rich": {"r²SCAN": 1.43, "PBEsol": 1.36, "RPBE": 1.3, "optB86b-vdW": 1.31}, "N-rich": {"r²SCAN": -1.27, "PBEsol": -1.33, "RPBE": -0.67, "optB86b-vdW": -1.38}}, "agreement": "r²SCAN, PBEsol, RPBE and optB86b-vdW put its value against pure Ta from 1.30 to 1.43 eV, a spread of 9% of r²SCAN's value.", "in r²SCAN": {"guest's nearest atoms' distances, Å": {"N": [1.93, 1.93, 1.93]}, "guest's Bader charge, e": 2.34, "guest's Bader volume, Å³": 4.7, "guest's moment, μB": 0.0, "relaxation volume, Å³": -2.3, "those distances in the perfect crystal, Å": {"N": [2.04, 2.04, 2.04]}, "guest's distance from the site, Å": 0.01, "largest move of a host atom, Å": 0.11, "strain energy of the fixed cell, eV": 0.0, "atoms around the guest (x y z from it, Å)": "N -0.96 -1.67 -0.01; N -0.96 1.67 -0.01; N 1.93 0.00 -0.01; Ta 0.00 0.00 2.95; Ta 0.00 0.00 -2.98; N 1.58 -2.73 -0.01; N -3.16 0.00 -0.01; N 1.58 2.73 -0.01; Ta -2.58 -1.49 1.44; Ta -2.58 1.49 1.44; Ta 2.58 -1.49 1.44; Ta 2.58 1.49 1.44; Ta 0.00 -2.98 1.44; Ta 0.00 2.99 1.44; Ta -2.58 -1.49 -1.47; Ta -2.58 1.49 -1.47; Ta 2.58 -1.49 -1.47; Ta 2.58 1.49 -1.47; Ta 0.00 -2.98 -1.47; Ta 0.00 2.99 -1.47", "each Wyckoff site's energy over the lowest, with the quicker settings, eV": [["1a", 0.0], ["2d", 0.01]]}}, "on the N site": {"solution energy, eV": {"against pure N": {"r²SCAN": 9.14, "PBEsol": 9.01, "RPBE": 7.99, "optB86b-vdW": 8.83}, "Ta-rich": {"r²SCAN": 6.44, "PBEsol": 6.32, "RPBE": 6.02, "optB86b-vdW": 6.15}, "N-rich": {"r²SCAN": 9.14, "PBEsol": 9.01, "RPBE": 7.99, "optB86b-vdW": 8.83}}, "agreement": "r²SCAN, PBEsol, RPBE and optB86b-vdW put its value against pure N from 7.99 to 9.14 eV, a spread of 13% of r²SCAN's value.", "in r²SCAN": {"guest's nearest atoms' distances, Å": {"Ta": [2.29, 2.38, 2.39, 2.39, 2.39], "N": [2.84, 2.85, 2.94, 2.94, 2.97]}, "guest's Bader charge, e": 1.41, "guest's Bader volume, Å³": 6.8, "guest's moment, μB": 0.0, "relaxation volume, Å³": 14.6, "those distances in the perfect crystal, Å": {"Ta": [2.04, 2.16, 2.16, 2.16, 2.16]}, "guest's distance from the site, Å": 0.16, "largest move of a host atom, Å": 0.41, "strain energy of the fixed cell, eV": 0.07, "atoms around the guest (x y z from it, Å)": "Ta 1.14 -1.98 0.00; Ta 1.05 1.52 -1.51; Ta 1.04 1.52 1.51; Ta -1.84 -0.15 -1.51; Ta -1.84 -0.15 1.51; N 2.59 1.17 0.00; N -2.31 -1.66 0.00; N -0.10 0.17 -2.93; N -0.10 0.17 2.93; N 0.42 2.94 0.00; N -2.76 1.10 0.00; Ta -1.63 2.82 0.00; Ta 0.92 -1.60 -2.86; Ta 0.92 -1.60 2.87"}}, "added, as an interstitial": {"solution energy, eV": {"r²SCAN": 8.16, "PBEsol": 7.97, "RPBE": 7.76, "optB86b-vdW": 7.8}, "agreement": "r²SCAN, PBEsol, RPBE and optB86b-vdW put it from 7.76 to 8.16 eV, a spread of 5% of r²SCAN's value.", "in r²SCAN": {"form": "The guest lies off the sites, 1.12 Å from the nearest. Empty or shared sites: Ta (1.1 Å from the guest), N (3.1 Å from the guest). An atom of N (2.1 Å from the guest) lies off the sites, 2.01 Å from an atom of Ta. An atom of Ta (2.3 Å from the guest) lies off the sites, 2.01 Å from an atom of N.", "guest's nearest atoms' distances, Å": {"N": [1.8, 1.94, 2.07, 2.09], "Ta": [2.3]}, "guest's Bader charge, e": 2.19, "guest's Bader volume, Å³": 4.4, "guest's moment, μB": 0.0, "relaxation volume, Å³": 15.7, "atoms around the guest (x y z from it, Å)": "N -1.43 -1.09 0.10; N 1.61 1.08 0.03; N -1.37 1.06 -1.14; N 1.23 -1.68 0.06; Ta -0.35 2.27 0.10; Ta -0.34 -2.12 -1.45; Ta -0.34 -2.10 1.57; Ta 2.30 -0.46 -1.44; Ta 2.29 -0.44 1.54; Ta -0.29 1.07 -2.88; Ta -0.35 1.10 2.91; Ta -2.89 -0.43 -1.37; N -1.31 -0.77 -2.89; N -1.33 -0.71 2.95; Ta -2.94 -0.45 1.53", "strain energy of the fixed cell, eV": 0.08}}}, "compared": {"Ta-rich": {"lowest of these sites": {"r²SCAN": "Ta site", "PBEsol": "Ta site", "RPBE": "Ta site", "optB86b-vdW": "Ta site"}, "each route's highest saddle over the guest on its lowest site, eV": {"as an interstitial": {"r²SCAN": 8.73, "PBEsol": 8.37, "RPBE": 8.31, "optB86b-vdW": 8.19}, "by Ta vacancies": {"r²SCAN": 6.83, "PBEsol": 7.13, "RPBE": 5.94, "optB86b-vdW": 6.83}}, "lowest of these routes": {"r²SCAN": "by Ta vacancies", "PBEsol": "by Ta vacancies", "RPBE": "by Ta vacancies", "optB86b-vdW": "by Ta vacancies"}}, "N-rich": {"lowest of these sites": {"r²SCAN": "Ta site", "PBEsol": "Ta site", "RPBE": "Ta site", "optB86b-vdW": "Ta site"}, "each route's highest saddle over the guest on its lowest site, eV": {"as an interstitial": {"r²SCAN": 11.43, "PBEsol": 11.06, "RPBE": 10.28, "optB86b-vdW": 10.87}, "by Ta vacancies": {"r²SCAN": 4.13, "PBEsol": 4.45, "RPBE": 3.97, "optB86b-vdW": 4.15}}, "lowest of these routes": {"r²SCAN": "by Ta vacancies", "PBEsol": "by Ta vacancies", "RPBE": "by Ta vacancies", "optB86b-vdW": "by Ta vacancies"}}}, "notes_on_the_results": {"doubts": ["The route as an interstitial has doubts, which its own record lists.", "The route by Ta vacancies has doubts, which its own record lists."]}, "run_times": ["r²SCAN relaxation of the perfect supercell, in our DFT code (270 atoms): 568 s on 16 vCPUs (AMD EPYC).", "r²SCAN single points at the full cutoff, on the fine mesh with a search for lower electronic states, and on the coarse mesh, in our DFT code, 3 runs (270 atoms): 63 to 96 s each on one H200.", "single points in PBEsol, RPBE, optB86b-vdW, in our DFT code, 3 runs (270 atoms): 1,193 to 1,432 s each on 8 vCPUs (AMD EPYC, Intel Xeon).", "relaxations of a reference crystal or molecule in each functional, in our DFT code, 8 runs (1 to 6 atoms): 5 to 84 s each on 8 vCPUs (AMD EPYC, Intel Xeon).", "a search for single sites' forms with the learned potential PET-OMat-S 1.0, which only proposes structures, 2 runs (270 atoms): 204 to 416 s each on 4 vCPUs (AMD EPYC, Intel Xeon).", "r²SCAN relaxations of one site, in our DFT code, 2 runs (270 atoms): 649 to 1,405 s each on 8 vCPUs (AMD EPYC).", "a search for forms and paths with the learned potential PET-OMat-S 1.0, which only proposes structures (271 atoms): 4,329 s on 8 vCPUs (AMD EPYC).", "a stretch of the search for the lowest path, which is many r²SCAN relaxations and elastic bands, in our DFT code, 20 runs (271 atoms): 2,805 to 14,766 s each on 16 vCPUs (AMD EPYC, Intel Xeon).", "a stretch of the search for the lowest path, which is many r²SCAN relaxations and elastic bands, in our DFT code (271 atoms): 391 s on one H100.", "r²SCAN single points at the full cutoff, on the fine mesh with a search for lower electronic states, and on the coarse mesh, in our DFT code, 4 runs (271 atoms): 79 to 180 s each on one H100.", "single points in PBEsol, RPBE, optB86b-vdW, in our DFT code (271 atoms): 153 s on one H100.", "single points in HSE06, in our DFT code (271 atoms): 515 s on one H100."]}